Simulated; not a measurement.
{"formula": "Tl3Co2F7", "space_group": "C2", "property": "relaxed structure and formation energy", "method": {"name": "r²SCAN+U+rVV10 (U = 2.3 eV on Co)", "program": "our DFT code", "known_error": "On oxides and halides with a U in our tests, it missed measured formation enthalpies by 0.03 eV per atom and volumes by 2% on average; but in 131 F-rich crystals, r²SCAN+rVV10, mostly without a U, made every volume smaller than the measured one, by 6% on average. Its competing phases and elements may have used any of our builds. Put on one zero, their energies agreed within 0.13 meV per atom in nine of ten, but about one magnetic run in fifty ended in another state."}, "notes": ["A learned potential took the relaxation's first steps, and DFT finished it. No distortion of lower symmetry was looked for, except any that an order of spins or orbitals brings, so the crystal may be unstable against one.", "The values with spin–orbit coupling rest on a further run, with no atom moved and the spins started along c. All the others leave it out. In our tests on six compounds, our DFT code and VASP differed by 0.01 eV per atom on average in the coupling's effect on the formation energy.", "The hull is built from a list of measured and predicted phases of these elements, in the same method. Most of those were relaxed by a learned potential and then loosely by DFT, which in a few left the potential's cell as it was.", "The energies of the metals with a U, and of O₂, F₂ and Cl₂, each have a shift that is fitted to measured formation enthalpies.", "In our tests on fluorides of Cr and Co, the method favoured the metal's higher valence by about 0.2 eV per metal atom, which bears on the energy above the hull.", "A label such as Tl1 counts that element's sites, in the structure's order.", "The crystal's structure is within 0.1 Å of space group C2/m.", "The formation energy is relative to hcp Tl, Co's fitted energy and F₂'s fitted energy.", "Our list of phases has no other structure of this formula, so none was compared.", "Its gap is called direct or indirect in the zone of the magnetic cell, which is twice as large as the crystal's primitive cell and folds its bands.", "In our tests on five chlorides and bromides, the gap in r²SCAN with a U was up to 1.5 eV too narrow. We have tested no fluoride, whose gap may be several eV too narrow.", "With spin–orbit coupling a gap in r²SCAN+U+rVV10 is usually too narrow, so it needn't be nearer the real one than the gap without.", "r²SCAN+U+rVV10 can choose the wrong magnetic order, or give one to a crystal that really has none.", "With a U, an order of the d orbitals can distort a crystal far more than it really does."], "caution": "Some of these results are doubtful; see the notes after them.", "structure": {"cell": {"a": 21.878, "b": 4.105, "c": 4.099, "beta": 96.13}, "sites": [["Tl", "2a", 0, 0, 0], ["Tl", "4c", 0.1896, 0.0066, 0.1465], ["Co", "4c", 0.0948, 0.5044, 0.5543], ["F", "2b", 0, 0.5071, 0.5], ["F", "4c", 0.095, 0.5036, 0.0523], ["F", "4c", 0.0956, 0.0037, 0.5499], ["F", "4c", 0.187, 0.4978, 0.581]], "relaxed_in": "r²SCAN+U+rVV10 (U = 2.3 eV on Co)", "before_relaxation": {"source": "a calculated one from the Alexandria database", "space_group": "Cmmm", "cell": {"a": 4.307, "b": 22.903, "c": 4.09}, "sites": [["Tl", "2a", 0, 0, 0], ["Tl", "4i", 0, 0.1804, 0], ["Co", "4j", 0, 0.4088, 0.5], ["F", "2c", 0.5, 0, 0.5], ["F", "4i", 0, 0.4096, 0], ["F", "4j", 0, 0.0931, 0.5], ["F", "4j", 0, 0.3223, 0.5]]}}, "values": {"formation_energy_eV_per_atom": -2.146, "energy_above_hull_meV_per_atom": 1, "band_gap_eV": 3.5, "gap_is_direct": true, "least_direct_gap_eV": 3.5, "density_g_per_cm3": 7.84, "volume_Å3_per_atom": 15.25, "magnetic_order": "antiferromagnetic", "kind_of_order_is_decided_in_this_method": true, "net_moment_μB_per_formula_unit": 0.0, "formation_energy_with_spin_orbit_eV_per_atom": -2.098, "band_gap_with_spin_orbit_eV": 3.34, "dimensions_of_bonding": 3, "is_polar": false, "nearest_neighbours_Å": {"Co–F": 2.01, "Tl–F": 2.69}, "neighbours": {"Tl1": "12 F at 2.88 to 2.93 Å [TlF₁₂ cuboctahedron]", "Tl2": "9 F at 2.69 to 3.12 Å", "Co": "6 F at 2.01 to 2.06 Å [CoF₆ octahedron, angles 87 to 93°]", "F1, F2 and F3": "2 Co at 2.04 to 2.06 Å (179 to 180° apart) and 4 Tl at 2.77 to 3.02 Å", "F4": "1 Co at 2.01 Å and 5 Tl at 2.69 to 3.12 Å"}, "shortest_distances_of_other_pairs_Å": {"Tl–Co": 3.47, "Tl–Tl": 3.65}, "lowest_mixture_of_other_formulas": [{"formula": "TlCoF3", "space_group": "Pm-3m", "share_of_atoms": 0.833, "formation_energy_eV_per_atom": -2.202, "structure_is_from": "the Materials Project"}, {"formula": "TlF", "space_group": "Pbcm", "share_of_atoms": 0.167, "formation_energy_eV_per_atom": -1.875, "structure_is_from": "the Materials Project"}], "energy_above_that_mixture_meV_per_atom": 1}, "notes_on_the_results": {"notes": ["The crystal's relaxation began in space group Cmmm with 12 atoms in the primitive cell, and didn't keep that symmetry.", "Through its 12 F, Tl1 shares faces with 6 Tl and 8 Co, and corners with 12 Tl. Through its 9 F, Tl2 shares faces with 5 Tl and 4 Co, edges with 4 Tl, and corners with 8 Tl and 1 Co. Through its 6 F, Co shares faces with 8 Tl, and corners with 1 Tl and 5 Co (Co–F–Co 179 to 180°).", "Occupations of the d shells' natural orbitals, out of 1 for each spin, with U = 2.3 eV on Co: Co, majority 1.00 × 3, 0.99 × 2 and minority 1.00 × 2, 0.09 × 2, 0.03.", "The electrons with a U may settle in several states, and this is the lowest that a search found in this cell. The orbitals with a U have less symmetry than the starting structure, and the atoms were free to follow."]}, "run_times": {"relaxation_and_ground_state": ["The learned potential PET-OMat, first guess at the structure, which DFT may not use (12 atoms): 11 s on 4 vCPUs (AMD EPYC).", "Our DFT code, r²SCAN+U+rVV10 single point (12 atoms, 42 k-points, spin-polarised): 60 s on 4 vCPUs (Intel Xeon).", "Our DFT code, r²SCAN+U+rVV10 search for the lowest filling of the orbitals, 3 runs (spin-polarised, light settings): from 2.5 min (24 atoms, 9 k-points) to 7.9 min (12 atoms, 20 k-points) on 4 vCPUs, summing to 14 min.", "Our DFT code, r²SCAN+U+rVV10 single point, 16 runs (12 atoms): from 8 s (35 k-points, light settings) to 77 s (96 k-points, spin-polarised, light settings) on 4 vCPUs, summing to 8.4 min.", "Our DFT code, r²SCAN+U+rVV10 single point, 16 runs (spin-polarised, light settings): from 8 s (24 atoms, 16 k-points) to 56 s (24 atoms, 70 k-points) on 16 vCPUs, summing to 5.4 min.", "Our DFT code, r²SCAN+U+rVV10 relaxation, 5 runs (spin-polarised): from 16 s (12 atoms, 60 k-points, 2 steps) to 1.8 min (24 atoms, 120 k-points, 5 steps) on 16 vCPUs (Intel Xeon), summing to 4.0 min.", "Our DFT code, r²SCAN+U+rVV10 single point with band energies, 3 runs (24 atoms, spin-polarised): from 22 s (24 k-points, bands at 11 k-points) to 2.5 min (120 k-points, bands at 108 k-points) on 16 vCPUs (Intel Xeon), summing to 4.0 min.", "Our DFT code, r²SCAN+U+rVV10+SOC single point with band energies, 2 runs (24 atoms, 24 k-points): 66 s (with a search for the band edges over many further k-points) and 1.7 min (bands at 11 k-points) on 16 vCPUs (Intel Xeon).", "Together these used 5.9 vCPU-hours."]}}